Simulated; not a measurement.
{"formula": "Cs3TlTe4", "space_group": "Immm", "property": "effective masses", "method": {"name": "r²SCAN+rVV10 without spin–orbit coupling or phonons, as the bare bands' conductivity masses, averaged over each edge's carriers at 300 K", "program": "The DFT code and BoltzTraP2 26.3.1"}, "notes": ["A carrier's mass is the harmonic mean over directions.", "The distance to the next band is the least at one k-point, among the states within 0.1 eV of the edge.", "Spin–orbit coupling on its heavy atoms can change the masses markedly.", "Values are capped at 50 mₑ. A heavier mass is only rough, and the interpolation's noise can make it far too light.", "Coordinates of k are in the reciprocal axes of the conventional cell."], "caution": "Some of these results are doubtful; see the notes after them.", "values": {"electron_mass_mₑ": 0.36, "electron_masses_by_direction_mₑ": {"along b": 0.13, "along a": 2.0, "along c": "over 50"}, "electron_density_of_states_mass_mₑ": 1.5, "effective_density_of_conduction_states_at_300_K_per_cm3": 4.6e+19, "conduction_bottom_at": "zone-boundary point k = (0, 0.5, 0.5)", "distance_to_the_next_conduction_band_eV": 1.16, "hole_mass_mₑ": 2.2, "hole_masses_by_direction_mₑ": {"along b": 0.88, "along a": 5.7, "along c": 42}, "hole_density_of_states_mass_mₑ": 6.9, "effective_density_of_valence_states_at_300_K_per_cm3": 4.6e+20, "valence_top_at": "near k = (0.47, 0.42, 0.75)", "distance_to_the_next_valence_band_eV": 0.15}, "structure": {"cell": {"a": 5.594, "b": 6.98, "c": 20.513}, "sites": [["Cs", "2a", 0, 0, 0], ["Cs", "4j", 0.5, 0, 0.2983], ["Tl", "2c", 0.5, 0.5, 0], ["Te", "8l", 0, 0.3004, 0.3786]], "relaxed_in": "r²SCAN+rVV10", "starting_structure": "a calculated one from the Alexandria database"}, "ground_state": {"method": "r²SCAN+rVV10", "program": "dft", "energy_above_hull_meV_per_atom": 91, "magnetic_order": "none"}, "notes_on_the_results": {"notes": ["Electrons, whose edge lies at the zone-boundary point k = (0, 0.5, 0.5): 0.13 mₑ along b, 1.98 along a and 72 along c, with a harmonic mean of 0.36. Their density-of-states mass, with all bands and valleys, is 1.49 mₑ. At the edge's own wavevector, the next band lies 1.29 eV higher. Among the states within 0.1 eV of the edge, that vertical distance falls to about 1.16 eV.", "The gap of these bands, 0.33 eV, is well under HSE06's with spin–orbit coupling, 0.56, so a light band's mass is probably too light.", "The remaining notes are on the crystal's structure and ground state.", "In r²SCAN+rVV10, a gap as narrow as this crystal's is often half the real one, or less."], "on_the_method": {"known_error": "These bands' gap is far from HSE06's, which our tests don't cover, and a light band's mass can then be off by a factor of two or more."}}, "run_times": {"this_property": ["r²SCAN+rVV10 single point with band energies, 2 runs (8 atoms, 64 k-points): 11 s (bands at 1 k-point) and 18 s (bands at 32 k-points) on 4 vCPUs (Intel Xeon).", "r²SCAN+rVV10 single point with band energies, 5 runs (8 atoms, 64 k-points): from 13 s (bands at 255 k-points) to 24 s (bands at 320 k-points) on 16 vCPUs (Intel Xeon), summing to 86 s.", "BoltzTraP2, band interpolation and Boltzmann transport (8 atoms, 5 bands, 689 irreducible k-points): 9 s on 4 vCPUs (AMD EPYC).", "Together these used 25 vCPU-minutes."]}}